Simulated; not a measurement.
{"formula": "C10H10Br4MnN2", "space_group": "C2/c", "property": "band gap and magnetic moments under pressure", "method": {"name": "r²SCAN+rVV10, from cells of slightly less and more volume with the shape and atoms relaxed, at 0 K", "program": "dft", "known_error": "In our tests of r²SCAN on nine mostly stiff crystals without moments, the gap's dE/d ln V was on average 1.0 eV from the measured one and its dE/dP 7 meV per GPa, though a soft crystal's error per GPa can be many times that, and those tests say nothing of a magnet's slopes."}, "notes": ["Its molecules, chains or layers are only weakly bound to one another, so the modulus, and any slope per GPa, is rough.", "The remaining notes are on the crystal's structure and ground state.", "Without a U, the gap in r²SCAN+rVV10 of a compound with moments on an open d shell can be several times too narrow.", "r²SCAN+rVV10 can choose the wrong magnetic order, or give one to a crystal that really has none."], "caution": "Some of these results are doubtful; see the notes after them.", "structure": {"cell": {"a": 15.831, "b": 13.103, "c": 7.006, "beta": 114.24}, "sites": [["N", "8f", 0.2242, 0.0831, 0.1352], ["H", "8f", 0.0481, 0.2415, 0.905], ["H", "8f", 0.0738, 0.0832, 0.3197], ["H", "8f", 0.2096, 0.2367, 0.1784], ["H", "8f", 0.2089, 0.4147, 0.7512], ["H", "8f", 0.2348, 0.0717, 0.5927], ["Mn", "4e", 0, 0.417, 0.25], ["C", "8f", 0.0472, 0.0798, 0.8332], ["C", "8f", 0.0861, 0.1705, 0.9368], ["C", "8f", 0.1, 0.0098, 0.3909], ["C", "8f", 0.1754, 0.17, 0.0894], ["C", "8f", 0.1892, 0.0061, 0.5421], ["Br", "8f", 0.1036, 0.4363, 0.0236], ["Br", "8f", 0.114, 0.2777, 0.4915]], "relaxed_in": "r²SCAN+rVV10", "starting_structure": "a measured one from the Crystallography Open Database"}, "values": {"gap_slope_with_pressure_meV_per_GPa": -8.0, "gap_slope_with_log_volume_eV": 0.18, "least_direct_gap_slope_with_log_volume_eV": 0.3, "log_moment_slope_with_log_volume": 0.04, "hydrostatic_bulk_modulus_GPa": 21.9}, "ground_state": {"method": "r²SCAN+rVV10", "program": "dft", "energy_above_hull_meV_per_atom": 178, "band_gap_eV": 0.79, "magnetic_order": "antiferromagnetic", "kind_of_order_is_decided_in_this_method": false}, "notes_on_the_results": {"notes": ["With 2% less and more volume (steps of 0.02 in ln V), and the shape and atoms relaxed, in the same magnetic order, the pressure changes by +0.47 and −0.41 GPa, which is a bulk modulus of 21.9 GPa. Each 1% of volume changes a by 0.42%, b by 0.24% and c by 0.54%, and the angles too.", "The r²SCAN+rVV10 gap changes by −5 meV when squeezed and by +2 meV when stretched, so dE/d ln V is 0.18 eV and dE/dP is −8.0 meV per GPa. The two sides differ, so that slope is rough.", "The least direct gap changes by −8 meV when squeezed and by +4 meV when stretched, so its dE/d ln V is 0.30 eV and its dE/dP is −13.8 meV per GPa. The two sides differ, so that slope is rough.", "The integral of the spin density's size, which is 0.18 μB per atom, changes by −0.07% when squeezed and by +0.07% when stretched, so d ln m/d ln V is 0.04.", "A slope of under 1 eV in the volume is within the method's error, so even its sign is unsure.", "The remaining notes are on the crystal's structure and ground state.", "The magnetic order is undecided, since the lowest states are too close to rank with confidence.", "The gap depends on the order: in r²SCAN+rVV10 and on the same k-points, another state, with a net moment of 5.0 μB per formula unit, has a gap that is 0.08 eV narrower."]}, "run_times": {"this_property": ["r²SCAN+rVV10 relaxation in a fixed cell, 7 runs (54 atoms, 75 k-points, spin-polarised): from 89 s (3 steps) to 3.1 min (6 steps) on 16 vCPUs (AMD EPYC), summing to 16 min.", "r²SCAN+rVV10 single point with band energies, 3 runs (54 atoms, 75 k-points, spin-polarised): from 70 s to 87 s (both of those: bands at 30 k-points) on 16 vCPUs (AMD EPYC), summing to 3.9 min.", "Together these used 5.4 vCPU-hours."]}}